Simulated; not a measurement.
{"formula": "CdBr2", "space_group": "R-3m", "property": "large polarons", "method": {"name": "r²SCAN+rVV10, by Fröhlich's model and Feynman's solution of it, from the band masses, the Born charges and the vibrations at Γ, with the response to a field in r²SCAN", "program": "dft", "known_error": "In our tests on six simple semiconductors and halides, the electrons' coupling lay within 20% of the value that follows from measurements in five (listed by Devreese, arXiv:cond-mat/0004497) and was half of it in CuCl (whose measured phonon we took from memory), and holes, edges of d or f bands and compounds of Pb, Bi or Po weren't tested."}, "notes": ["Spin–orbit coupling is left out. Where an edge is made of the levels of Br, other than s levels, it can change that carrier's mass severalfold, and the other values change with the mass.", "Masses are in electron masses, at the polar phonons' energy from each band edge, and α is the Fröhlich coupling. The model leaves out short-range forces, which can trap a carrier whatever its α.", "Here k is in the reciprocal vectors of the cell that is given.", "The remaining notes are on the crystal's structure and ground state.", "The gap of a halide in r²SCAN+rVV10 is typically 25 to 35% too narrow, by our tests."], "structure": {"cell": {"a": 3.981, "c": 18.869}, "sites": [["Cd", "3a", 0, 0, 0], ["Br", "6c", 0, 0, 0.2503]], "relaxed_in": "r²SCAN+rVV10", "starting_structure": "a calculated one from the Materials Project"}, "values": {"electron_frohlich_coupling": 1.65, "electron_polaron_binding_meV": 35, "electron_polaron_mass_m_e": 0.39, "hole_frohlich_coupling": null, "hole_polaron_binding_meV": null, "hole_polaron_mass_m_e": null, "mean_longitudinal_polar_phonon_meV": 20}, "ground_state": {"method": "r²SCAN+rVV10", "program": "dft", "energy_above_hull_meV_per_atom": 0, "magnetic_order": "none"}, "notes_on_the_results": {"notes": ["ε∞ is 3.83 and ε₀ is 7.40, and 1/ε∞ − 1/ε₀, as a mean over directions, is 0.121. The longitudinal polar modes that screen most lie between 17 and 22 meV.", "Electrons, at Γ: the conductivity mass is 0.28, and α uses ⟨√m⟩² = 0.28. Summed over the polar modes, α is 1.65, and with a mean phonon of 20 meV the length √(ħ/2mω) is 25.7 Å. The polaron is bound by 34.5 meV, and its mass is 0.39.", "Holes, at a point near k = (0.17, 0.18, 0.02): the conductivity mass is 1.2, and α uses ⟨√m⟩² = 1.7. Summed over the polar modes, α is 4.11, and with a mean phonon of 20 meV the length √(ħ/2mω) is 10.5 Å. The polaron is bound by 89.2 meV, and its mass is 4.5. With the band's anisotropy, the coupling adds to the polaron's mass, to first order, as α = 5.51 would in a round band. By direction and band, the masses run from about 0.52 to 8.3 or more, so one mass stands for them only roughly. The polaron's mass is unsure, since at so strong a coupling it rises steeply with any error in α, and the carrier may trap itself. None of these numbers for the holes counts as a value, since in r²SCAN+rVV10 another valley at the zone-boundary point k = (0, 0.5, 1), or a flat stretch of the band, lies within 0.05 eV of their edge, and the model leaves that out.", "Each band within 0.12 eV of an edge is calculated out to 0.4 Å⁻¹ from it, and interpolated smoothly between the calculated directions. The conductivity mass is from the carriers' mean squared speed in those bands, by Boltzmann's weights. Their kT is set to two fifths of the phonons' energy, so that a parabolic band's current would be carried at that energy.", "For the coupling and the range of masses, a band is taken as a parabola in each direction, which understates α and the polaron's mass where it flattens further out. Where it doesn't reach the phonons' energy, the parabola is fitted where it comes nearest to that, and is rough. In the coupling, a split-off band counts by its Boltzmann factor at 300 K, or is left out if it's over 0.04 eV away and flat in some direction. A polaron's mass is the conductivity mass times the factor that Feynman's whole solution gives for the ellipsoid that best fits its band."]}, "run_times": {"this_property": ["r²SCAN+rVV10 finite-difference Γ-point phonons with their ground state (3 atoms, 108 k-points): 10 s on 4 vCPUs (Intel Xeon).", "r²SCAN DFPT permittivity and Born charges with their ground state (3 atoms, 108 k-points, further k-points of its own for the field's response): 12 s on 4 vCPUs (Intel Xeon).", "r²SCAN+rVV10 single point with band energies, 6 runs (3 atoms, 108 k-points): from 3 s (bands at 1 k-point) to 9 s (bands at 3 k-points) on 4 vCPUs (Intel Xeon), summing to 31 s.", "r²SCAN+rVV10 single point with band energies, 4 runs (3 atoms, 108 k-points): from 3 s (bands at 15 k-points) to 16 s (bands at 20 k-points) on 4 vCPUs, summing to 27 s.", "Together these used 5.3 vCPU-minutes."]}}